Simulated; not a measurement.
{"formula": "Co2P2O7", "space_group": "C2/c", "property": "band gap", "method": {"name": "HSE06, without phonons or spin–orbit coupling", "program": "dft", "known_error": "In our tests on 44 magnetic insulators of 3d metals, HSE06 missed the measured gap, mostly an edge of absorption, by 0.7 eV on average, and was usually too wide."}, "notes": ["Excitations within a partly filled d shell can absorb light far below this gap.", "Coordinates of k are in the reciprocal axes of the conventional cell.", "The remaining notes are on the crystal's structure and ground state.", "r²SCAN+U can choose the wrong magnetic order, or give one to a crystal that really has none."], "structure": {"cell": {"a": 6.839, "b": 8.352, "c": 9.095, "beta": 106.94}, "sites": [["Co", "8f", 0.0266, 0.1826, 0.481], ["P", "8f", 0.1986, 0.4903, 0.7042], ["O", "4e", 0, 0.5618, 0.25], ["O", "8f", 0.1315, 0.0075, 0.6435], ["O", "8f", 0.1642, 0.3585, 0.1108], ["O", "8f", 0.239, 0.3445, 0.6157]], "relaxed_in": "r²SCAN+U (U = 2.3 eV on Co)", "starting_structure": "a calculated one from the Alexandria database"}, "values": {"band_gap_eV": 4.63, "gap_type": "direct", "valence_top_at": "zone-boundary point k = (0.5, 0.5, 0)", "conduction_bottom_at": "zone-boundary point k = (0.5, 0.5, 0)", "least_direct_gap_eV": 4.63, "sizes_of_the_largest_moments_within_atomic_spheres_μB": {"Co": 2.6}}, "ground_state": {"method": "r²SCAN+U", "program": "dft", "energy_above_hull_meV_per_atom": 9, "band_gap_eV": 3.47, "magnetic_order": "antiferromagnetic"}, "notes_on_the_results": {"notes": ["The valence bands are as high at the zone-boundary point k = (0, 0, 0.5), to within 0.01 eV.", "The conduction bands are as low at the zone-boundary point k = (0, 1, 0.5), to within 0.01 eV.", "The remaining notes are on the crystal's structure and ground state.", "The crystal lies 9 meV per atom above another structure of this formula, a measured one (COD 2006658) in space group P2_1/c."]}, "run_times": {"this_property": ["HSE06 single point with band energies (22 atoms, 30 k-points, bands at 5 k-points, spin-polarised): 93 s on 16 vCPUs (AMD EPYC)."]}}